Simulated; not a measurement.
{"formula": "TlSbP2S6", "space_group": "P2_1", "property": "point defect", "of": {"defect": "S vacancy", "site": ["S", "2a", 0.0897, 0.6964, 0.2291]}, "method": {"name": "HSE06 supercell at one k-point, with the atoms held where r²SCAN+rVV10 left them after a search in PBEsol, and corrected for its size", "program": "VASP 6.6.1, with our DFT code for the band gap and the permittivities, and pydefect 0.10.1 for the correction", "known_error": "Seven anion vacancies' levels were 0.5 eV from measured ones on average."}, "notes": ["The remaining notes are on the crystal's structure and ground state.", "The gap in r²SCAN+rVV10 is typically 20 to 30% too narrow, by our tests."], "caution": "Some of these results are doubtful; see the notes after them.", "structure": {"cell": {"a": 6.592, "b": 7.667, "c": 9.597, "beta": 91.13}, "sites": [["Tl", "2a", 0.1898, 0, 0.006], ["Sb", "2a", 0.3159, 0.7119, 0.4834], ["P", "2a", 0.1939, 0.2917, 0.3259], ["P", "2a", 0.3002, 0.5106, 0.1916], ["S", "2a", 0.0707, 0.7062, 0.7529], ["S", "2a", 0.0897, 0.6964, 0.2291], ["S", "2a", 0.1683, 0.4069, 0.5206], ["S", "2a", 0.3309, 0.4247, 0.0003], ["S", "2a", 0.4123, 0.1014, 0.3245], ["S", "2a", 0.441, 0.0863, 0.6991]], "relaxed_in": "r²SCAN+rVV10", "starting_structure": "a calculated one from the Materials Project"}, "values": {"host_band_gap_eV": 2.63, "stable_charges": [2, 0, -1, -2], "further_charges_may_be_stable": true, "transition_levels": [{"charges": "+2/0", "above_valence_band_eV": 0.66, "below_conduction_band_eV": 1.97}, {"charges": "0/-1", "above_valence_band_eV": 2.2, "below_conduction_band_eV": 0.44}, {"charges": "-1/-2", "above_valence_band_eV": 2.23, "below_conduction_band_eV": 0.4}]}, "ground_state": {"method": "r²SCAN+rVV10", "program": "our DFT code", "energy_above_hull_meV_per_atom": 0, "magnetic_order": "none"}, "notes_on_the_results": {"notes": ["Charges from +4 to −2 were calculated, in a supercell of 60 atoms whose images lie 10.1 Å apart. There, at one mean-value k-point, away from Γ, VASP relaxed 14 defect structures with PBEsol, and then, with r²SCAN+rVV10, the best at each charge that the defect held. A relaxation stops, often at its first step in the second functional, once it is predicted to gain under 4 meV more in the first or 8 meV in the second, and that gain is counted. One that runs out of steps may have up to 50 meV left. The size correction (after Kumagai and Oba) uses a static permittivity of 13 to 24 by axis. Of three sites it is on the one that is lowest at a charge of +2, by 0.38 and 0.49 eV in PBEsol. Its other charges were started only there, and on another site its levels may differ. Of the six sites that S has, only three were calculated.", "VASP then ran HSE06 on five of the defect's structures and on the perfect cell, with the atoms held. Those are the states that were stable in r²SCAN or might become so, and the hybrid hasn't tested any other charge. The valence-band top is the perfect cell's highest level, moved by r²SCAN's step from its k-point to the true top, and the gap of 2.6 eV is HSE06's by our DFT code. These values leave out spin–orbit coupling, which narrows the ground state's gap by 0.06 eV.", "As the Fermi level rises through the gap, the defect's charge goes from +2 to 0, then −1, then −2. (+2/0) lies 0.66 eV above the valence-band top and 1.97 eV below the conduction-band bottom. It takes more than one electron at once, but there the charge +1 lies 0.03 eV higher, so near that a negative U isn't shown. (0/−1) lies 2.20 eV above the valence-band top and 0.44 eV below the conduction-band bottom. (−1/−2) lies 2.23 eV above the valence-band top and 0.40 eV below the conduction-band bottom.", "Counting from the valence-band top, the study from r²SCAN+rVV10's energies, in the same gap, has (+2/+1) at 0.63 eV; (+1/0) at 0.66 eV; (0/−1) at 2.11 eV; (−1/−2) at 2.16 eV.", "At a charge of +2, its nearest P (at first 2.03 Å away) moves about 0.4 Å outwards. At a charge of 0, its nearest P (at first 2.03 Å away) moves about 0.3 Å inwards. At a charge of −1, with one unpaired electron and 65% of the atoms' spin on one Sb, its nearest P (at first 2.03 Å away) moves about 0.25 Å inwards. At a charge of −2, its nearest P (at first 2.03 Å away) moves about 0.15 Å inwards.", "The charge −1 is stable by only 0.01 eV, which is within this method's error, so it may not be stable at all. In the study in r²SCAN, the last electron at a charge of −1 and −2 is bound hardly more deeply, if at all, than one that traps itself in the perfect crystal, which gains 0.40 eV with its self-interaction avoided. So it may belong or pass to the host, and those charges may not be stable. In such a compound of Tl, HSE06's gap may be too wide as well as too narrow, and the levels' depths err with it."]}, "run_times": {"this_property": ["Our DFT code, r²SCAN single point (20 atoms, 24 k-points): 18 s on 4 vCPUs (AMD EPYC).", "Our DFT code, r²SCAN single point (20 atoms, 80 k-points): 13 s on 16 vCPUs (AMD EPYC).", "Our DFT code, r²SCAN single point with band energies, 3 runs (20 atoms, 24 k-points): from 12 s (bands at 20 k-points) to 23 s (bands at 74 k-points) on 16 vCPUs (AMD EPYC), summing to 51 s.", "Our DFT code, HSE06 single point with band energies (20 atoms, 24 k-points, bands at 3 k-points): 1.8 min on 32 vCPUs (Intel Xeon).", "Our DFT code, r²SCAN single point with band energies (20 atoms, 36 k-points, bands at 4 k-points): 36 s on 4 vCPUs (Intel Xeon).", "Our DFT code, r²SCAN DFPT Γ-point phonons, permittivity and Born charges with their ground state (20 atoms, 36 k-points, further k-points of its own for the field's response): 67 s on 16 vCPUs (AMD EPYC).", "pydefect, finite-size charge corrections, 21 runs: 2 to 4 s each on 4 vCPUs, summing to 47 s.", "Its runs, timed or not, include those on the perfect crystal, and the semilocal search for the defect's structures."]}}